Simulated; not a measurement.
{"formula": "NiPtCl6", "space_group": "P-31c", "property": "effective masses", "method": {"name": "r²SCAN+U+rVV10 without spin–orbit coupling or phonons, as the bare bands' conductivity masses, averaged over each edge's carriers at 300 K", "program": "The DFT code and BoltzTraP2 26.3.1"}, "notes": ["A carrier's mass is the harmonic mean over directions.", "The distance to the next band is the least at one k-point, among the states within 0.1 eV of the edge.", "The moments are held in their order, which a real crystal may have lost at 300 K. Another order, even of nearly the same energy, can halve or double a heavy mass.", "These masses can depend strongly on the U, and with the same U two codes differed by a quarter in one of our tests. Real carriers in such a crystal may hop as small polarons, which are left out.", "Coordinates of k are in the reciprocal axes of the conventional cell.", "The remaining notes are on the crystal's structure and ground state.", "In our tests on five chlorides and bromides, the gap in r²SCAN with a U was up to 1.5 eV too narrow.", "r²SCAN+U+rVV10 can choose the wrong magnetic order, or give one to a crystal that really has none."], "caution": "Some of these results are doubtful; see the notes after them.", "values": {"electron_mass_mₑ": 4.6, "electron_masses_by_direction_mₑ": {"in the ab plane": 6.2, "along c": 3.0}, "electron_density_of_states_mass_mₑ": 11, "effective_density_of_conduction_states_at_300_K_per_cm3": 8.9e+20, "conduction_bottom_at": "near k = (0.39, −0.19, 0.34)", "distance_to_the_next_conduction_band_of_its_spin_eV": 0.0, "hole_mass_mₑ": 6.0, "hole_masses_by_direction_mₑ": {"in the ab plane": 6.1, "along c": 5.8}, "hole_density_of_states_mass_mₑ": 13, "effective_density_of_valence_states_at_300_K_per_cm3": 1.2e+21, "valence_top_at": "near k = (0.52, −0.05, 0.4)", "distance_to_the_next_valence_band_of_its_spin_eV": 0.0}, "structure": {"cell": {"a": 6.008, "c": 11.333}, "sites": [["Ni", "2a", 0, 0, 0.25], ["Pt", "2c", "1/3", "2/3", 0.25], ["Cl", "12i", 0.0217, 0.3425, 0.1323]], "relaxed_in": "r²SCAN+U+rVV10 (U = 2.4 eV on Ni)", "starting_structure": "a guess, made by putting other elements into another crystal's structure, and relaxing or resizing it with learned potentials"}, "ground_state": {"method": "r²SCAN+U+rVV10", "program": "dft", "energy_above_hull_meV_per_atom": 0, "magnetic_order": "antiferromagnetic"}, "notes_on_the_results": {"notes": ["HSE06 puts the valence top near k = (0.25, 0.25, 0.5), so the holes' masses may differ from these."], "on_the_method": {"known_error": "We have no test on magnets or on bands as narrow as its electrons' and holes', whose masses depend strongly on the functional and the U, and whose real carriers often hop as small polarons."}}, "run_times": {"this_property": ["r²SCAN+U+rVV10 single point with band energies, 6 runs (16 atoms, 144 k-points, spin-polarised): from 15 s (bands at 2 k-points) to 3.2 min (bands at 320 k-points) on 16 vCPUs, summing to 7.1 min.", "BoltzTraP2, band interpolation and Boltzmann transport (16 atoms, 22 bands, 258 irreducible k-points): 9 s on 4 vCPUs (AMD EPYC).", "Together these used 1.9 vCPU-hours."]}}